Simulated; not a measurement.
{"material": "amorphous Al₀.₆Ge₀.₄O₁.₇ on Si", "family": "amorphous insulators on silicon, germanium and other cubic channels", "design": {"channel": "Si", "host": "Al", "guest": "Ge", "share": 0.4, "nitrogen": 0}, "what": "one cell of amorphous Al₀.₆Ge₀.₄O₁.₇", "formula": "Al26Ge17O73", "method": "Quenched from the melt with the learned potential PET-MAD, which also gave the vibrations, and relaxed with its cell in r²SCAN (our DFT code). The gap with vibrations is from one snapshot, so its difference from the gap at rest is noisy. A gap is at Γ. It passes over one filled level for every 20 anions, and up to as many empty ones that are spread over fewer than ten atoms. The optical permittivity is from r²SCAN in VASP.", "check_against_measurements": {"summary": "This method failed its check, against internal photoemission from one group on 12 channels and photoemission from seven groups on silicon. Between channels, a change in the insulator's conduction edge over the channel's valence edge was 0.68 eV off (root mean square), where 0.5 was allowed and predicting no change gives 0.70. A change of insulator was 0.69 eV off for electrons, against 0.64, and 0.87 for holes, against 0.92. Without silica, both were about twice as far off as predicting no change. Against internal photoemission, the conduction edges of insulators other than silica lay 0.5 eV too low on silicon, on average, and 0.5 eV too high on germanium. Barriers for holes were 0.7 eV too high on average, and Al₂O₃'s and HfO₂'s on silicon 0.9 to 2.3 eV too high. Nine of the alloy channels weren't compared, SiGe among them. The channel's gap, which the barrier for electrons subtracts, is unchecked, as are the density, the permittivity and the bonds.", "properties": {}}, "caveats": ["By our own rule, a cell is partly crystallised if its cations' strongest Bragg peak is over half a perfect crystal's. Glassy ones have 0.15 to 0.4 of it, and some lie between.", "The hybrid's gaps of these glasses can miss those of real films by about 2 eV either way. Silica's is 9.9 eV against a measured 8.9 (Afanas'ev and Stesmans, 2000)."], "quench_ps": 14.1, "partly_crystallised": false, "density_g_cm3": 3.356, "optical_permittivity_zz": 2.629, "gap_ev": {"r2scan": 3.649, "hse06": 4.81, "dielectric_dependent_pbe0": 6.913, "dielectric_dependent_pbe0_with_vibrations": 6.841}, "cations": {"Al": {"anions_around": 4.462, "median_bond_angstrom": 1.816}, "Ge": {"anions_around": 4.059, "median_bond_angstrom": 1.759}}, "largest_force_left_ev_angstrom": 0.043, "structure_from_learned_potential": {"lattice_angstrom": [[11.517, 0.0, 0.0], [0.0, 11.517, 0.0], [0.0, 0.0, 11.517]], "sites_fractional": [["O", 0.0307, 0.7802, 0.0878], ["Al", 0.4028, 0.2285, 0.8685], ["O", 0.3152, 0.6131, 0.0938], ["O", 0.6984, 0.364, 0.5951], ["Al", 0.5836, 0.4591, 0.5459], ["O", 0.782, 0.7527, 0.7448], ["Ge", 0.0376, 0.6464, 0.0243], ["Ge", 0.9135, 0.6789, 0.7932], ["Ge", 0.4507, 0.5066, 0.7948], ["O", 0.2618, 0.2096, 0.7986], ["O", 0.5429, 0.4007, 0.2059], ["Al", 0.1873, 0.5826, 0.7834], ["O", 0.2891, 0.0429, 0.5687], ["Ge", 0.0128, 0.9638, 0.8111], ["O", 0.3897, 0.0207, 0.1882], ["Ge", 0.1042, 0.7354, 0.4005], ["Al", 0.3902, 0.7287, 0.3602], ["Al", 0.3673, 0.1678, 0.1751], ["O", 0.8197, 0.9756, 0.9916], ["Ge", 0.269, 0.9, 0.5318], ["O", 0.6302, 0.1075, 0.5681], ["O", 0.6688, 0.3587, 0.0233], ["O", 0.3409, 0.8675, 0.4038], ["O", 0.4809, 0.4899, 0.6503], ["O", 0.4396, 0.2035, 0.0269], ["Ge", 0.9035, 0.0531, 0.5154], ["O", 0.4825, 0.7024, 0.4801], ["O", 0.8011, 0.8471, 0.191], ["Ge", 0.4727, 0.7843, 0.6068], ["O", 0.0463, 0.6201, 0.7083], ["O", 0.8992, 0.9389, 0.6135], ["Ge", 0.8661, 0.724, 0.2466], ["O", 0.0187, 0.3543, 0.2436], ["O", 0.0147, 0.0396, 0.4158], ["O", 0.4211, 0.2581, 0.2885], ["O", 0.1563, 0.3345, 0.0409], ["O", 0.6828, 0.9821, 0.7604], ["Al", 0.7727, 0.8864, 0.6751], ["Ge", 0.7296, 0.8737, 0.0596], ["O", 0.0539, 0.9879, 0.1637], ["O", 0.6003, 0.9446, 0.093], ["Al", 0.5938, 0.2152, 0.0458], ["Al", 0.9426, 0.0533, 0.0659], ["O", 0.8108, 0.552, 0.7433], ["Al", 0.4168, 0.4255, 0.3026], ["Al", 0.2079, 0.1071, 0.6765], ["Ge", 0.5051, 0.9346, 0.2131], ["O", 0.5173, 0.9346, 0.5849], ["O", 0.7819, 0.0157, 0.4174], ["O", 0.4823, 0.1317, 0.7857], ["O", 0.8938, 0.6855, 0.544], ["Al", 0.7224, 0.2255, 0.5318], ["O", 0.0868, 0.547, 0.1346], ["O", 0.5587, 0.7378, 0.7185], ["Al", 0.1238, 0.8965, 0.0543], ["Al", 0.3073, 0.7051, 0.9661], ["O", 0.5923, 0.5653, 0.8467], ["O", 0.8587, 0.0688, 0.2088], ["O", 0.158, 0.6379, 0.9227], ["O", 0.0793, 0.5919, 0.4509], ["Al", 0.5735, 0.2801, 0.3065], ["Al", 0.9282, 0.4577, 0.173], ["O", 0.22, 0.4559, 0.7087], ["Al", 0.5565, 0.0482, 0.6903], ["Al", 0.7263, 0.0986, 0.2874], ["O", 0.9395, 0.4296, 0.5902], ["O", 0.5959, 0.9879, 0.3277], ["O", 0.4721, 0.7852, 0.234], ["O", 0.7835, 0.4301, 0.2263], ["O", 0.7046, 0.8368, 0.5368], ["O", 0.7129, 0.7592, 0.9671], ["Ge", 0.7526, 0.6974, 0.4905], ["O", 0.6715, 0.5923, 0.5654], ["Al", 0.4566, 0.6551, 0.1449], ["Al", 0.7689, 0.0576, 0.8657], ["O", 0.9851, 0.8142, 0.8212], ["O", 0.889, 0.6107, 0.1556], ["O", 0.2191, 0.1869, 0.1999], ["O", 0.3404, 0.6151, 0.8237], ["O", 0.9798, 0.8014, 0.3251], ["Al", 0.2233, 0.5731, 0.206], ["O", 0.1294, 0.8351, 0.5084], ["Al", 0.5959, 0.6675, 0.9614], ["Al", 0.6352, 0.9732, 0.4775], ["O", 0.221, 0.6932, 0.3087], ["Al", 0.6748, 0.635, 0.7241], ["O", 0.6985, 0.1662, 0.945], ["Al", 0.8238, 0.4046, 0.6907], ["O", 0.8133, 0.3155, 0.8074], ["O", 0.6942, 0.2248, 0.3815], ["O", 0.6274, 0.1782, 0.1893], ["O", 0.9262, 0.6111, 0.928], ["Ge", 0.0245, 0.3155, 0.9733], ["O", 0.4158, 0.5843, 0.2859], ["O", 0.2588, 0.4288, 0.256], ["Ge", 0.9885, 0.5668, 0.5704], ["O", 0.7562, 0.6746, 0.3431], ["O", 0.1337, 0.9899, 0.7299], ["O", 0.6018, 0.5932, 0.1013], ["O", 0.4277, 0.3789, 0.8671], ["Ge", 0.157, 0.3207, 0.1972], ["O", 0.0494, 0.352, 0.8303], ["O", 0.1302, 0.2276, 0.6239], ["Al", 0.9671, 0.9822, 0.2866], ["O", 0.0518, 0.9955, 0.9584], ["O", 0.9007, 0.0633, 0.797], ["Al", 0.7959, 0.2974, 0.9518], ["O", 0.929, 0.1955, 0.0012], ["O", 0.4631, 0.7236, 0.9985], ["O", 0.3253, 0.8047, 0.6416], ["Ge", 0.6655, 0.4587, 0.1413], ["O", 0.5237, 0.4001, 0.4198], ["O", 0.9076, 0.4029, 0.025], ["Ge", 0.164, 0.3198, 0.7353], ["O", 0.8639, 0.1879, 0.5658], ["O", 0.2511, 0.8395, 0.0053]]}, "structure_after_r2scan": {"lattice_angstrom": [[11.361, -0.061, -0.163], [-0.061, 11.518, -0.38], [-0.163, -0.38, 11.752]], "sites_fractional": [["O", 0.0355, 0.7805, 0.09], ["Al", 0.404, 0.2389, 0.8654], ["O", 0.3105, 0.6202, 0.0957], ["O", 0.6948, 0.3671, 0.5951], ["Al", 0.5809, 0.4622, 0.5468], ["O", 0.7948, 0.7657, 0.7439], ["Ge", 0.0403, 0.6463, 0.0216], ["Ge", 0.9181, 0.6798, 0.7953], ["Ge", 0.4525, 0.5122, 0.793], ["O", 0.2586, 0.2174, 0.799], ["O", 0.5498, 0.4022, 0.2106], ["Al", 0.1866, 0.5818, 0.7839], ["O", 0.2863, 0.0413, 0.5759], ["Ge", 0.026, 0.9515, 0.824], ["O", 0.3896, 0.02, 0.1727], ["Ge", 0.1062, 0.7151, 0.4139], ["Al", 0.3891, 0.7286, 0.3598], ["Al", 0.3673, 0.1668, 0.16], ["O", 0.8194, 0.975, 0.0024], ["Ge", 0.2692, 0.8975, 0.5324], ["O", 0.6381, 0.1082, 0.5706], ["O", 0.6664, 0.3578, 0.0266], ["O", 0.3353, 0.8675, 0.4033], ["O", 0.4786, 0.4904, 0.6507], ["O", 0.4385, 0.2074, 0.02], ["Ge", 0.9089, 0.0533, 0.5038], ["O", 0.485, 0.7054, 0.4764], ["O", 0.83, 0.8561, 0.2069], ["Ge", 0.4779, 0.79, 0.6044], ["O", 0.0461, 0.6165, 0.7096], ["O", 0.9073, 0.9433, 0.5948], ["Ge", 0.8629, 0.7156, 0.2567], ["O", 0.0206, 0.3539, 0.2272], ["O", 0.0132, 0.0312, 0.4015], ["O", 0.4164, 0.2628, 0.2762], ["O", 0.1566, 0.3387, 0.0304], ["O", 0.6744, 0.9838, 0.7591], ["Al", 0.7947, 0.9062, 0.684], ["Ge", 0.7431, 0.8744, 0.0788], ["O", 0.0441, 0.9917, 0.1653], ["O", 0.6106, 0.9376, 0.1136], ["Al", 0.5938, 0.2167, 0.0484], ["Al", 0.9442, 0.0647, 0.0694], ["O", 0.8081, 0.5596, 0.742], ["Al", 0.4174, 0.4299, 0.2963], ["Al", 0.2061, 0.1056, 0.683], ["Ge", 0.4991, 0.9346, 0.2171], ["O", 0.5172, 0.9385, 0.5784], ["O", 0.7804, 0.0146, 0.4055], ["O", 0.4819, 0.1428, 0.7783], ["O", 0.8938, 0.6733, 0.5361], ["Al", 0.7239, 0.227, 0.5314], ["O", 0.0795, 0.5497, 0.1323], ["O", 0.5593, 0.7461, 0.7174], ["Al", 0.124, 0.9, 0.0613], ["Al", 0.3087, 0.7066, 0.971], ["O", 0.5959, 0.5779, 0.8434], ["O", 0.8488, 0.0835, 0.2048], ["O", 0.1601, 0.6281, 0.9259], ["O", 0.0881, 0.5749, 0.4658], ["Al", 0.57, 0.2839, 0.3071], ["Al", 0.9317, 0.4615, 0.1648], ["O", 0.2172, 0.4517, 0.7096], ["Al", 0.5574, 0.0552, 0.6856], ["Al", 0.7173, 0.1018, 0.287], ["O", 0.9351, 0.4229, 0.5975], ["O", 0.5836, 0.9967, 0.3345], ["O", 0.4676, 0.7873, 0.2377], ["O", 0.7925, 0.4281, 0.227], ["O", 0.7097, 0.8422, 0.5408], ["O", 0.7238, 0.7555, 0.9857], ["Ge", 0.7487, 0.7, 0.4921], ["O", 0.6691, 0.5973, 0.5659], ["Al", 0.458, 0.6539, 0.1467], ["Al", 0.7596, 0.0414, 0.8781], ["O", 0.0137, 0.8022, 0.8306], ["O", 0.8731, 0.6097, 0.1507], ["O", 0.2156, 0.1827, 0.1738], ["O", 0.3407, 0.62, 0.8243], ["O", 0.9877, 0.7678, 0.3331], ["Al", 0.2227, 0.5728, 0.2016], ["O", 0.1291, 0.8264, 0.5165], ["Al", 0.603, 0.6645, 0.9723], ["Al", 0.6383, 0.9726, 0.4773], ["O", 0.2236, 0.6772, 0.3219], ["Al", 0.6768, 0.6494, 0.7243], ["O", 0.6967, 0.1626, 0.9473], ["Al", 0.8188, 0.4082, 0.6956], ["O", 0.8003, 0.3195, 0.8049], ["O", 0.6866, 0.2263, 0.3851], ["O", 0.6208, 0.1787, 0.1885], ["O", 0.9241, 0.6125, 0.9254], ["Ge", 0.0214, 0.3159, 0.9631], ["O", 0.4212, 0.5856, 0.2792], ["O", 0.2607, 0.4303, 0.2421], ["Ge", 0.9859, 0.5574, 0.5721], ["O", 0.7427, 0.6847, 0.3433], ["O", 0.1361, 0.9934, 0.7423], ["O", 0.6036, 0.5898, 0.1043], ["O", 0.4325, 0.3899, 0.8673], ["Ge", 0.1589, 0.3189, 0.1816], ["O", 0.0407, 0.3527, 0.825], ["O", 0.1205, 0.2157, 0.6266], ["Al", 0.9442, 0.9837, 0.2745], ["O", 0.0563, 0.0005, 0.9668], ["O", 0.8831, 0.0036, 0.7975], ["Al", 0.7878, 0.2989, 0.9453], ["O", 0.9284, 0.1921, 0.9858], ["O", 0.4675, 0.7194, 0.0071], ["O", 0.3298, 0.8079, 0.6378], ["Ge", 0.6703, 0.4603, 0.1476], ["O", 0.5185, 0.4051, 0.4179], ["O", 0.904, 0.4021, 0.0181], ["Ge", 0.1564, 0.319, 0.7329], ["O", 0.8686, 0.1895, 0.5577], ["O", 0.2505, 0.8422, 0.0071]]}, "run_times": ["r²SCAN and HSE06 on the channel's crystal in our DFT code (8 atoms): 26 s on 16 vCPUs (Intel Xeon).", "melt, quench and vibrations of the glass with PET-MAD, 6 runs (116 atoms): 2,377 to 3,209 s each on 4 vCPUs (AMD EPYC).", "r²SCAN relaxation of the glass in our DFT code, 6 runs (116 atoms): 170 to 387 s each on 16 vCPUs (AMD EPYC, Intel Xeon).", "levels of the glass in our DFT code, once with HSE06 and twice with dielectric-dependent PBE0, 6 runs (116 atoms): 204 to 743 s each on 16 vCPUs (AMD EPYC, Intel Xeon).", "melt and quench of the insulator on the channel with PET-MAD, 10 runs (239 atoms): 960 to 1,611 s each on 16 vCPUs (AMD EPYC, Intel Xeon).", "r²SCAN relaxation of the stack in our DFT code, 10 runs (239 atoms): 114 to 438 s each on 16 vCPUs (AMD EPYC, Intel Xeon)."]}